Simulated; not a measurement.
{"formula": "Ti2AgAu", "space_group": "P4mm", "property": "orbital make-up of the electronic states", "method": {"name": "r²SCAN, with Löwdin's projections of the states", "program": "our DFT code", "known_error": "In our tests on 61 crystals, our DFT code and VASP agreed within 0.05 eV on a centre and 1 point on a share nine times in ten, but another choice of orbitals often changes a share by 10 to 60% of itself, and typically moves a centre by 0.1 eV, or by 0.3 for an early metal's d and 0.7 for a metal's p."}, "notes": ["Our DFT code projects the states on free atoms' orbitals, made orthogonal by Löwdin's method, and our own script averages over energy, so counts and shares are approximate.", "A shell's centre is the mean energy of the middle 80% of its filled states, over all its element's atoms, and its marks are the means around their 10% and 90% points. Its count includes its share of the bonds, so a formally empty shell has one too.", "Energies are from the Fermi level, and states are counted down to −12 eV, or −17 for Ti 3d. A shell may have gaps between its marks, so its centre is a mean and needn't be a level. Weight in a distant band can pull a mark far out, and the centre too.", "Densities of states are of both spins, and are converged to about 5%, except beside narrow peaks and in dips. Those at the Fermi level are averaged over about 0.1 eV, so beside a steep edge they take in its tail.", "The rest of the states lies in shells that aren't named, such as most elements' outer s, or in no orbital, as between the atoms. Most metals' empty p shells aren't projected on, so their neighbours' counts and shares take in part of that weight.", "These states are calculated without spin–orbit coupling, which would split Au 5d."], "structure": {"cell": {"a": 3.292, "c": 6.207}, "sites": [["Ti", "1a", 0, 0, 0], ["Ti", "1b", 0.5, 0.5, 0.2633], ["Ag", "1a", 0, 0, 0.504], ["Au", "1b", 0.5, 0.5, 0.7711]], "relaxed_in": "r²SCAN", "starting_structure": "a calculated one from the Open Quantum Materials Database"}, "values": {"filled_shells": {"Ti 3d": {"electrons_per_atom": 2.9, "centre_eV": -1.42, "lower_mark_eV": -4.8, "upper_mark_eV": -0.4}, "Ag 4d": {"electrons_per_atom": 9.7, "centre_eV": -5.35, "lower_mark_eV": -6.5, "upper_mark_eV": -4.1}, "Au 5d": {"electrons_per_atom": 9.6, "centre_eV": -5.22, "lower_mark_eV": -6.5, "upper_mark_eV": -3.8}}, "states_at_the_fermi_level_per_eV_per_atom": 0.5, "mean_states_per_eV_per_atom_in_ranges_from_the_fermi_level": {"−1.5 to 0 eV": 0.92, "−0.3 to 0 eV": 0.54, "0 to 0.3 eV": 0.5, "0 to 1.5 eV": 0.97}, "shares_at_the_fermi_level_percent": {"Ti 3d": 65, "Au 5d": 2, "Ag 4d": 1, "the rest": 31}, "states_at_the_fermi_level_per_eV_per_atom_of_its_element": {"Ti 3d": 0.65, "Ag 4d": 0.028, "Au 5d": 0.05}}, "ground_state": {"method": "r²SCAN", "program": "our DFT code", "energy_above_hull_meV_per_atom": 54, "magnetic_order": "none"}, "notes_on_the_results": {"notes": ["Within 1.5 eV of the Fermi level the density of states, per eV and atom and averaged over about 0.1 eV, is highest (2.11) at −0.90 eV. It stays above half of that from −1.18 to −0.78 eV. Within 1.5 eV of the Fermi level it is lowest (0.40) at the lower end of that range."]}, "run_times": {"this_property": ["Our DFT code, r²SCAN single point with density of states (4 atoms, 726 k-points, 4,400-point k-mesh for the density of states): 65 s on 4 vCPUs (Intel Xeon)."]}}